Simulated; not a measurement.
{"formula": "Mg6NiMnO8", "space_group": "P4/mmm", "property": "lattice thermal conductivity", "of": {"temperature_K": 300}, "method": {"name": "the phonons' Boltzmann equation with three-phonon, four-phonon and isotope scattering but none by spins, and wave-like tunnelling between branches, on forces from r²SCAN+U", "program": "The DFT code, phono3py 4.13 and FourPhonon 1.3, with our own scripts for the force constants", "known_error": "In our test of r²SCAN near 300 K on 44 crystals that are bonded in three dimensions, it lay typically 13% above single crystals' measured values and 50% above polycrystals', and one in ten was off by a factor of 2. None of those was a metal or a magnet, or held hydrogen."}, "notes": ["The conductivity is a mean over directions, for the perfect lattice as it is at 0 K, whether or not that survives to this temperature.", "The force constants were fitted to the forces in 34 randomly displaced supercells, with Born charges found by perturbation theory with PBEsol+U, on the crystal as relaxed in that, with a U of 3.9 eV on Mn and 6.2 eV on Ni.", "The strongest bonds set the cubic forces' share, which says little of a loosely held atom.", "The carriers' medians are weighted by the heat that each mode carries, and that of the free path needn't be the product of the other two. These medians follow whichever modes still carry the heat, so more scattering can raise them.", "Branches are counted from the lowest at each wavevector.", "The phonons' mesh has 405 wavevectors, and a listed mode's share of the heat is that of all its equivalent wavevectors together. The modes nearest Γ also stand for the longer waves that the mesh misses, so their shares, and those of the lowest frequencies, depend on the mesh.", "Tunnelling between branches is in the conductivity, and is left out of the shares of the heat and of the medians.", "This cell is nearly made up of copies of a smaller one, whose branches it folds together, so tunnelling's share isn't settled. In our test, on structures that a learned potential relaxed and with its forces, practically pure MgO, Si and AlN in cells of 16 to 64 atoms got 11 to 25% less conductivity than in their own cells, and up to 22% of it counted as tunnelling, against under 1%.", "The crystal is taken as perfectly ordered, and any mixing of its elements on one kind of site, as in a solid solution, would usually lower the conductivity, and greatly if their masses differ widely.", "An element's sites are numbered in the order in which the structure lists them.", "The heat capacity and the diffusivity too are the vibrations' alone.", "Wavevectors q are in the reciprocal axes of the conventional cell.", "The remaining notes are on the crystal's structure and ground state.", "In our tests on oxides, the gap in r²SCAN with a U missed measured ones by 0.5 eV on average, and was about as often too wide as too narrow.", "r²SCAN+U can choose the wrong magnetic order, or give one to a crystal that really has none."], "caution": "The crystal's structure or ground state is in some doubt; see the notes after the results.", "values": {"conductivity_W_per_m_K": 26, "conductivity_by_axis_W_per_m_K": {"a": 28, "b": 28, "c": 22}, "isotopically_pure_conductivity_W_per_m_K": 27, "conductivity_in_100_nm_grains_W_per_m_K": 12, "conductivity_by_axis_within_one_100_nm_grain_W_per_m_K": {"a": 14, "b": 14, "c": 8.0}, "frequency_below_which_heat_is_carried_in_100_nm_grains_cm-1": {"50%": 168, "90%": 350}, "percent_of_heat_by_the_lowest_three_branches_in_100_nm_grains": 47, "lattice_thermal_diffusivity_mm2_per_s": 7.9, "isochoric_heat_capacity_MJ_per_m3_K": 3.33, "heat_carriers": {"median_free_path_nm": 150, "median_speed_km_per_s": 5.2, "median_lifetime_ps": 34, "percent_of_heat_capacity_that_carries_half_the_heat": 0.29}, "frequency_below_which_heat_is_carried_cm-1": {"50%": 85, "90%": 291}, "percent_of_heat_by_frequency_cm-1": {"0 to 50": 32, "50 to 100": 23, "100 to 150": 17, "150 to 200": 7, "200 to 250": 6, "250 to 300": 6, "300 to 350": 4, "over 350": 4}, "percent_of_heat_by_branch": {"1": 24, "2": 40, "3": 9, "4": 3, "5": 3, "6": 1, "7 to 48": 19}, "modes_that_carry_the_most_heat": [{"branch": 1, "at": "q = (1/9, 0, 0)", "equivalent_wavevectors": 4, "frequency_cm-1": 48, "speed_km_per_s": 5.3, "lifetime_ps": 200, "percent_of_heat": 11.3}, {"branch": 2, "at": "q = (1/9, 0, 0)", "equivalent_wavevectors": 4, "frequency_cm-1": 48, "speed_km_per_s": 5.4, "lifetime_ps": 170, "percent_of_heat": 10.2}, {"branch": 2, "at": "q = (1/9, 0, 1/5)", "equivalent_wavevectors": 8, "frequency_cm-1": 65, "speed_km_per_s": 5.3, "lifetime_ps": 93, "percent_of_heat": 8.7}, {"branch": 2, "at": "q = (0, 0, 1/5)", "equivalent_wavevectors": 2, "frequency_cm-1": 44, "speed_km_per_s": 5.4, "lifetime_ps": 210, "percent_of_heat": 5.5}, {"branch": 1, "at": "q = (0, 0, 1/5)", "equivalent_wavevectors": 2, "frequency_cm-1": 44, "speed_km_per_s": 5.4, "lifetime_ps": 210, "percent_of_heat": 5.5}, {"branch": 2, "at": "q = (1/9, 1/9, 0)", "equivalent_wavevectors": 4, "frequency_cm-1": 69, "speed_km_per_s": 5.5, "lifetime_ps": 72, "percent_of_heat": 3.6}, {"branch": 3, "at": "q = (1/9, 0, 1/5)", "equivalent_wavevectors": 8, "frequency_cm-1": 102, "speed_km_per_s": 8.2, "lifetime_ps": 11, "percent_of_heat": 2.5}, {"branch": 2, "at": "q = (1/9, 0, 2/5)", "equivalent_wavevectors": 8, "frequency_cm-1": 96, "speed_km_per_s": 4.6, "lifetime_ps": 34, "percent_of_heat": 1.8}], "heat_capacity_weighted_anharmonic_linewidth_percent_of_frequency": 1.1, "cubic_forces_at_classical_thermal_displacements_percent_of_harmonic": 14, "four_phonon_percent_of_heat_carrying_phonons_scattering": 5, "tunnelling_percent_of_conductivity": null}, "structure": {"cell": {"a": 4.243, "c": 8.473}, "sites": [["Mg", "1a", 0, 0, 0], ["Mg", "1c", 0.5, 0.5, 0], ["Mg", "4i", 0, 0.5, 0.249], ["Ni", "1b", 0, 0, 0.5], ["Mn", "1d", 0.5, 0.5, 0.5], ["O", "2e", 0, 0.5, 0.5], ["O", "2f", 0, 0.5, 0], ["O", "2g", 0, 0, 0.2501], ["O", "2h", 0.5, 0.5, 0.2419]], "relaxed_in": "r²SCAN+U (U = 2.4 eV on Ni and 1.7 eV on Mn)", "starting_structure": "a calculated one from the Materials Project"}, "ground_state": {"method": "r²SCAN+U", "program": "dft", "energy_above_hull_meV_per_atom": 20, "magnetic_order": "antiferromagnetic"}, "notes_on_the_results": {"notes": ["The forces are those of the antiferromagnetic state that was calculated, at 0 K. Its spins then have less symmetry than the crystal, so the fit averages the force constants over their domains, and misses the harmonic forces by 1.0%. Heat that the spins carry is left out, and so is their scattering of phonons. That scattering would lower the lattice's part, above all where the spins are disordered. In our test at 300 K, MnF₂, MnO and MnTe, and NiO and Fe₂O₃ with a U, came out at 0.7 to 1.4 times their measured conductivities, but Cr₂O₃ at 3.4 times.", "The conductivity would be 7% higher without four-phonon scattering, and unchanged in the relaxation-time approximation.", "Our own correction for the longest sound waves, which phono3py's mesh samples poorly, gives 20% of the conductivity.", "The grains' walls are taken to scatter every phonon. The conductivity in grains includes 0.78 W/(m K) of tunnelling, which was calculated again with the walls' scattering added to the modes' widths. The values by axis within one grain include tunnelling.", "By the fitted force constants, the lowest optical mode at Γ is 167 cm⁻¹, moving the atoms mostly perpendicular to c, with 33% of its kinetic energy on Mn, 27% on Mg (10% on Mg1), 21% on Ni and 19% on O; and the lowest mode of the waves that double the cell, at Z, is 99 cm⁻¹, moving the atoms mostly perpendicular to c, with 32% of its kinetic energy on Mn, 31% on Ni, 23% on O (14% on O1) and 15% on Mg (15% on Mg3). A mode can be low because its atoms are heavy, so these shares needn't show which atom is held most loosely.", "A separate calculation of its harmonic spectrum, by frozen waves, found no imaginary mode at its own wavevectors.", "The remaining notes are on the crystal's structure and ground state.", "Another structure of this formula, one from the Materials Project in space group P4/mmm too but with its atoms arranged differently, lies 6 meV per atom below the crystal.", "The lowest calculated mixture of competing phases rests on the fitted energy of Ni, with which that metal's compounds are usually off by 0.1 eV for each of its atoms, and seldom by over 0.3. Alloys and other metal-rich compounds of Ni are left out in r²SCAN+U, and one of them might lower the mixture."]}, "run_times": {"this_property": ["Drawing of randomly displaced supercells: 3 s on 4 vCPUs (AMD EPYC).", "r²SCAN+U single point, 38 runs (spin-polarised): from 16 s (96 atoms, 4 k-points) to 78 s (160 atoms, 6 k-points) on 16 vCPUs, summing to 23 min.", "PBEsol+U single point (32 atoms, 36 k-points, spin-polarised): 16 s on 4 vCPUs (AMD EPYC).", "PBEsol+U single point (32 atoms, 108 k-points, spin-polarised): 14 s on 16 vCPUs (AMD EPYC).", "PBEsol+U relaxation (32 atoms, 36 k-points, spin-polarised, 6 steps): 13 s on 16 vCPUs (AMD EPYC).", "PBEsol+U single point with band energies, 2 runs (32 atoms, 108 k-points, spin-polarised): 21 s (bands at 41 k-points) and 26 s (bands at 72 k-points) on 16 vCPUs (AMD EPYC).", "PBEsol+U DFPT permittivity and Born charges with their ground state (32 atoms, 72 k-points, further k-points of its own for the field's response, spin-polarised): 52 s on 16 vCPUs (AMD EPYC).", "phono3py and FourPhonon, phonon Boltzmann transport with three-phonon scattering and randomly sampled four-phonon processes, after a fit of force constants to given forces (16 atoms, 405 three-phonon q-points): 3.2 min on 16 vCPUs (AMD EPYC).", "Together these used 7.6 vCPU-hours."]}}